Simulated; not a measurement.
{"what": "The least recoil energy that knocks HfBr₂ off a surface, as in sputtering and in the ion step of plasma atomic layer etching", "surface": "a rearranged form of bare monoclinic HfO₂(001), then modified (O replaced by 2 Br: 1 in the cell, or 0.9 per nm²)", "kick": "It's given to the group HfBr₂, led by its Hf, with ligands that it shared with its neighbours, along the outward normal. All its atoms get the same velocity, whereas a real collision usually hits one. Of a recoil of the Hf alone, only 53% would be the motion of the group as a whole, so its threshold could be quite different.", "series": "Other records change the material, its ending, the modifier, its coverage, the kicked atoms or the angle.", "method": "Born–Oppenheimer molecular dynamics in plane-wave PAW DFT, with r²SCAN in VASP, a cutoff of 400 eV and no dipole correction. It has Γ alone, Gaussian smearing of 0.08 eV, whose free energy it follows, and the PAW files Br, Hf_pv and O.", "search": "The kicked atoms are given one common velocity, and the rest start still, at 0 K. Velocity Verlet moves them on VASP's forces, with no thermostat and a time step that keeps each move under about 0.1 Å. As bonds stretch, the electrons are solved again from spin-polarised starts, and a lower state is taken. A trial near the threshold then goes back to about where that state became the lower. The energy that it still gains is added to the outward motion of the kicked atoms and their ligands. A trial ends once the leading atom has turned back, or has come clear, with whatever it carries, by 2.5 Å more than the covalent radii's sum and at least 4 Å, or by 0.8 Å less once it's over the whole slab and pulled by under 0.2 eV/Å. One that does neither in 1.6 ps or 700 steps, or that nears the slab's next image, counts as not leaving. One that is clear counts as leaving if it has energy to spare. That is its kinetic energy along the normal, less the binding that remains and the numerical drift of the total energy, of which a hot molecule, or one with atoms that weren't kicked, is charged only its rise's share. The binding comes from the slab and the fragment calculated apart, each neutral and as it stands. Kicks are tried until one that takes it off and one that doesn't lie within 6%. That assumes that a stronger kick never does less, which can fail where the atom runs into others or can take them with it. Where that seemed likely, a weaker kick was tried too.", "limits": "This is one site and one direction, and counts only the first flight. What leaves is taken to be neutral, and the electrons stay in their lowest state that was found. Their total spin is free to change, which a real flight may be too quick for, and would then cost more. There are no vibrations, which would spread the threshold, and no spin–orbit coupling, which would lower it for a heavy open-shell atom. It isn't the ion energy at which sputtering begins, since an ion passes on only part of its energy, and that has to be turned outwards.", "check_against_measurements": "Three thresholds in r²SCAN were checked against electron-beam damage. A threshold's largest part is the energy to free an atom, which was checked by 24 elements' cohesive energies, without zero-point or spin–orbit terms. In r²SCAN those are a mean of 0.36 eV (6%) off, and the differences between elements 0.51 eV (25%), of which 94% have the right sign. The three thresholds meet the marks that were set beforehand, and those differences miss theirs, of 20%. Neither check has a surface of this sort, so it's unchecked.", "slab": "Hf₃₂Br₂O₆₃, over 106 Å². The slab was cut from the bulk crystal, with 4 trilayers, of which the lowest is held. Its back is bare and relaxed. All that, and any count in its name, describes the surface as it was first made. A further search with nothing added, on learned potentials and then in DFT, found a rearranged form, which is the start here. Its energy against the first, in eV a cell, is -0.35 in r²SCAN+rVV10, -0.07 in RPBE and -0.15 in rev-vdW-DF2. Back bonds broken: 2 Hf–O. New ones: 2 Hf–O. A real surface needn't have this form. The modified layer is the lowest, in r²SCAN+rVV10 in our DFT code, of those that learned potentials proposed after 4,937 trial structures. A plasma leaves a layer that is less ordered, and often thicker. Its lattice is r²SCAN+rVV10's, from our DFT code. Its free atoms were relaxed in r²SCAN in VASP, to a largest force of 0.04 eV/Å.", "threshold_in_r²SCAN": {"eV": 30.9, "between_eV": [30.07, 31.72], "found": "as the middle of those two kicks, to within 2.7%", "the_Hf_leaves_just_above_it_as": "HfBr₂O", "note": "After a kick of 30.07 eV, HfBr₂O turns back, with any bonds to the slab stretched far or broken. It then still has 2.0 eV of sideways motion, and wasn't followed further, so it might bounce off, and a kick under this threshold remove it in the end."}, "the_kicked_atoms": {"about": "In r²SCAN, before the kick. Bonds are judged by distance, up to 1.25 times the covalent radii's sum, but none is counted between a compound's cations, and only one for an H on a non-metal. Bader's charges scatter by about 0.1 e between like atoms.", "kicked_mass_Da": 338.3, "depth_of_the_Hf_under_the_highest_atom_Å": 1.93, "bonds_to_the_rest_Å": {"Hf–O": [1.91, 1.96, 2.11, 2.17], "Br–Hf": [2.73, 2.81]}, "bonds_within_the_group_Å": {"Hf–Br": [2.53, 3.62]}, "in_the_way": "Going straight, a kicked Hf would pass 1.72 Å from O 94. They're 1.91 Å apart at rest, and their covalent radii sum to 2.41. That atom is carried off too.", "Bader_charges_e": {"the_kicked_Hf": 2.47, "the_whole_group": 1.2, "mean_of_the_atoms_that_hold_it": {"Hf": 2.54, "O": -1.29}}, "the_slab's_gap_on_these_k_points_eV": 3.99}, "frozen_removal_energy": {"about": "The energy to take the kicked atoms far away with every atom frozen, theirs and the slab's, as single points on the r²SCAN structure. The slab and the free atoms are each neutral, and each the lowest that a few starting spins led to. The other methods start from r²SCAN's electronic states, and only rVV10 has long-range dispersion. Nothing relaxes, so it's more than a desorption energy.", "eV": {"r²SCAN": 19.98, "r²SCAN+rVV10": 20.62, "PBEsol": 19.78, "RPBE": 17.16, "HSE06": 19.73}, "the_methods": "agree that it costs energy", "spread_eV": 3.46, "spread_%_of_r²SCAN's": 17.3, "moments_in_r²SCAN_μB": {"free HfBr₂": 0, "the slab that is left": 2.0}}, "trials_in_r²SCAN": [{"kick_eV": 28.37, "outcome": "the Hf turned back", "after_fs": 395, "steps_calculated": 143, "highest_rise_of_the_group's_centre_Å": 4.58, "drift_of_the_total_energy_%_of_the_kick": 3.0}, {"kick_eV": 30.07, "outcome": "the Hf turned back, while still moving fast sideways", "after_fs": 610, "steps_calculated": 232, "highest_rise_of_the_group's_centre_Å": 7.21, "gained_by_changes_of_spin_state_eV": 0.1, "drift_of_the_total_energy_%_of_the_kick": 2.8}, {"kick_eV": 31.72, "outcome": "HfBr₂O leaves", "after_fs": 425, "steps_calculated": 164, "highest_rise_of_the_group's_centre_Å": 8.35, "kinetic_energy_along_the_normal_eV": 2.35, "binding_that_remains_eV": 0.28, "spare_eV": 1.62, "drift_of_the_total_energy_%_of_the_kick": 2.5}, {"kick_eV": 35.46, "outcome": "HfBr₂O leaves", "after_fs": 174, "steps_calculated": 74, "highest_rise_of_the_group's_centre_Å": 5.53, "kinetic_energy_along_the_normal_eV": 11.76, "binding_that_remains_eV": 0.28, "spare_eV": 11.24, "drift_of_the_total_energy_%_of_the_kick": 0.8}], "the_slowest_flight_that_left": {"about": "In r²SCAN, after the kick of 31.72 eV. The rise, the kinetic energy and the pull are along the normal, for the centre of mass of the kicked atoms with any ligands that hung on them, less any that have broken away. Their moment is that within the PAW spheres, which hold only part of it.", "columns": ["fs", "rise_Å", "kinetic_energy_eV", "the_cell's_potential_energy_eV", "pull_back_eV_per_Å", "moment_μB"], "rows": [[13.61, 0.57, 29.17, 2.22, 6.88, 0.0], [26.55, 1.08, 25.5, 4.93, 7.29, 0.0], [39.83, 1.57, 21.97, 7.64, 7.16, 0.0], [53.52, 2.03, 18.69, 10.61, 6.87, 0.0], [70.12, 2.55, 15.07, 13.53, 7.27, 0.0], [87.86, 3.04, 11.69, 15.86, 5.98, 0.0], [107.25, 3.51, 9.6, 17.71, 3.93, 0.0], [131.15, 4.04, 7.4, 18.89, 2.87, 0.0], [155.13, 4.51, 6.03, 18.99, 3.93, 0.0], [184.87, 5.03, 4.95, 17.57, 1.85, 0.0], [214.44, 5.51, 4.6, 18.68, -0.67, 0.0], [246.64, 6.04, 4.92, 17.49, -0.12, 0.0], [276.24, 6.52, 4.17, 18.58, 2.12, 0.0], [311.65, 7.02, 2.92, 22.0, 0.6, 0.0], [350.64, 7.51, 2.54, 24.16, -0.37, 0.0], [394.43, 8.01, 2.16, 23.13, 1.1, 0.0]], "hardest_pull_eV_per_Å": 7.29, "at_a_rise_of_Å": 1.0, "as_HfBr₂O_comes_clear": {"angle_from_the_normal_deg": 40, "kinetic_energy_of_its_sideways_motion_eV": 1.61, "kinetic_energy_of_its_rotation_and_vibration_eV": 1.67, "kinetic_energy_of_the_slab_eV": 3.51, "largest_move_of_an_atom_of_the_slab_Å": 5.51}}, "tests_of_the_method": {"The frozen removal energy in r²SCAN on a shifted 2×2 mesh": {"eV": 20.07, "difference_eV": 0.09, "difference_%": 0.4}}, "structure": {"about": "In Å, with atoms counted from 0.", "cell": [[10.179, 0.0, 0.0], [0.0, 10.368, 0.0], [0.0, 0.0, 25.0]], "symbols": ["O", "O", "O", "O", "O", "O", "O", "O", "Hf", "Hf", "Hf", "Hf", "Hf", "Hf", "Hf", "Hf", "O", "O", "O", "O", "O", "O", "O", "O", "O", "O", "O", "O", "O", "O", "O", "O", "Hf", "Hf", "Hf", "Hf", "Hf", "Hf", "Hf", "Hf", "O", "O", "O", "O", "O", "O", "O", "O", "O", "O", "O", "O", "O", "O", "O", "O", "Hf", "Hf", "Hf", "Hf", "Hf", "Hf", "Hf", "Hf", "O", "O", "O", "O", "O", "O", "O", "O", "O", "O", "O", "O", "O", "O", "O", "O", "Hf", "Hf", "Hf", "Hf", "Hf", "Hf", "Hf", "Hf", "O", "O", "O", "O", "O", "O", "O", "Br", "Br"], "positions": [[4.043, 3.686, 2.0], [4.043, 8.87, 2.0], [9.132, 3.686, 2.0], [9.132, 8.87, 2.0], [1.29, 1.035, 2.263], [1.29, 6.219, 2.263], [6.38, 1.035, 2.263], [6.38, 6.219, 2.263], [2.806, 4.949, 2.895], [2.806, 10.134, 2.895], [7.896, 4.949, 2.895], [7.896, 10.134, 2.895], [0.106, 2.399, 3.099], [0.106, 7.583, 3.099], [5.196, 2.399, 3.099], [5.196, 7.583, 3.099], [1.55, 3.67, 3.667], [1.55, 8.854, 3.667], [6.64, 3.67, 3.667], [6.64, 8.854, 3.667], [3.633, 1.3, 3.998], [3.633, 6.484, 3.998], [8.723, 1.3, 3.998], [8.723, 6.484, 3.998], [3.915, 3.975, 4.6], [3.916, 9.165, 4.591], [9.013, 3.978, 4.556], [8.999, 9.156, 4.594], [0.862, 1.608, 4.975], [0.867, 6.791, 4.993], [5.954, 1.603, 4.979], [5.955, 6.785, 5.0], [2.465, 2.801, 5.464], [2.464, 7.996, 5.458], [7.566, 2.802, 5.438], [7.542, 8.008, 5.476], [4.733, 0.252, 5.811], [4.747, 5.415, 5.832], [9.841, 0.235, 5.807], [9.832, 5.413, 5.805], [1.241, 4.183, 6.28], [1.228, 9.35, 6.286], [6.301, 4.14, 6.309], [6.299, 9.368, 6.298], [3.172, 1.277, 6.679], [3.188, 6.492, 6.725], [8.285, 1.294, 6.682], [8.264, 6.479, 6.736], [3.607, 3.851, 7.211], [3.562, 9.01, 7.187], [8.702, 3.838, 7.076], [8.631, 9.001, 7.195], [0.492, 1.012, 7.605], [0.415, 6.155, 7.669], [5.568, 1.061, 7.65], [5.529, 6.183, 7.677], [2.046, 4.949, 8.091], [2.047, 10.144, 8.069], [7.178, 4.934, 8.062], [7.134, 10.141, 8.083], [4.464, 2.485, 8.514], [4.277, 7.544, 8.472], [9.488, 2.45, 8.41], [9.355, 7.51, 8.507], [0.947, 3.537, 8.935], [0.694, 8.849, 8.914], [5.987, 3.676, 9.052], [5.776, 8.873, 8.952], [2.924, 1.312, 9.288], [2.717, 6.468, 9.34], [8.014, 1.268, 9.274], [7.749, 6.424, 9.39], [3.223, 3.955, 9.925], [3.068, 9.13, 9.848], [8.467, 3.88, 9.637], [8.152, 9.095, 9.839], [5.289, 1.654, 10.361], [5.076, 6.751, 10.385], [0.23, 1.53, 10.236], [-0.053, 6.754, 10.321], [1.887, 2.528, 10.683], [1.412, 8.046, 10.761], [7.067, 2.661, 10.745], [6.562, 8.066, 10.805], [4.096, 0.182, 10.943], [3.64, 5.64, 11.125], [9.165, 0.157, 10.92], [8.574, 5.513, 11.131], [5.468, 9.386, 11.737], [2.774, 1.249, 11.887], [7.957, 1.29, 11.894], [7.73, 7.044, 11.986], [7.28, 4.23, 11.855], [0.363, -1.001, 11.722], [2.531, 6.951, 11.963], [0.556, 4.212, 12.361], [4.279, 4.128, 13.055]], "held_atoms": [0, 1, 2, 3, 4, 5, 6, 7, 8, 9, 10, 11, 12, 13, 14, 15, 16, 17, 18, 19, 20, 21, 22, 23], "kicked_atoms": [85, 96, 95], "direction_of_the_kick": [0, 0, 1], "moves_of_over_0.2_Å_by_the_end_of_the_trial_at_31.72_eV": {"O 31": [0.1, -0.2, 0.03], "Hf 35": [0.09, -0.2, -0.03], "Hf 36": [0.23, -0.08, -0.05], "O 40": [-0.01, -0.16, 0.15], "O 42": [0.01, -0.19, 0.22], "O 46": [-0.11, -0.17, -0.09], "O 47": [-0.06, -0.16, 0.15], "O 48": [0.01, -0.11, 0.22], "O 53": [-0.1, -0.11, 0.23], "Hf 58": [-0.01, -0.1, 0.18], "Hf 60": [0.14, -0.19, 0.11], "Hf 62": [0.23, 0.36, 0.25], "Hf 63": [-0.32, -0.11, 0.24], "O 64": [0.25, 0.14, 0.34], "O 65": [-0.02, -0.23, 0.01], "O 66": [-0.04, -0.15, 0.22], "O 67": [-0.28, 0.11, 0.42], "O 71": [-0.33, -0.16, 0.2], "O 72": [-0.92, -0.15, 1.99], "O 73": [0.02, -0.44, 0.52], "O 75": [-0.01, -0.08, -0.22], "O 76": [0.05, -0.38, 0.11], "O 77": [0.43, 0.72, 5.45], "O 78": [-0.09, 0.04, 0.21], "O 79": [-0.47, -0.11, 0.28], "Hf 80": [0.02, -0.27, 0.35], "Hf 81": [-0.19, -0.33, -0.22], "Hf 82": [-0.03, -0.39, -0.01], "Hf 83": [-1.21, -0.76, 3.27], "Hf 84": [0.18, -0.77, 0.52], "Hf 85": [0.24, 2.17, 8.75], "Hf 86": [0.02, -0.17, -0.2], "Hf 87": [-0.87, 0.21, 0.42], "O 88": [-1.03, -0.87, 1.16], "O 89": [0.06, -0.62, 0.01], "O 90": [-0.05, -0.45, -0.04], "O 91": [-0.83, -0.32, 0.96], "O 92": [-0.26, -0.24, 0.02], "O 93": [0.01, -0.22, -0.1], "O 94": [0.51, 2.27, 7.35], "Br 95": [2.2, 0.77, 8.44], "Br 96": [1.04, 5.61, 7.36]}}, "run_times": ["r²SCAN relaxation in VASP (97 atoms): 1,627 s on 16 vCPUs (AMD EPYC).", "single point in VASP (r²SCAN), 6 runs (93 to 97 atoms): 102 to 950 s each on 16 vCPUs (AMD EPYC, Intel Xeon).", "single points of a free atom or molecule in VASP, in several spin states (r²SCAN), 3 runs (3 to 4 atoms): 155 to 417 s each on 16 vCPUs (AMD EPYC, Intel Xeon).", "a leg of a r²SCAN trajectory in VASP, 23 runs (97 atoms): 2,123 to 6,704 s each on 16 vCPUs (AMD EPYC, Intel Xeon).", "single points in VASP (r²SCAN, r²SCAN+rVV10, PBEsol, RPBE), 2 runs (94 to 97 atoms): 213 to 409 s each on 16 vCPUs (AMD EPYC, Intel Xeon).", "single points of a free atom or molecule in VASP, in several spin states (r²SCAN, r²SCAN+rVV10, PBEsol, RPBE) (3 atoms): 824 s on 16 vCPUs (AMD EPYC).", "r²SCAN single point in VASP, with Bader's charges by critic2 (97 atoms): 187 s on 16 vCPUs (AMD EPYC).", "single points in VASP (r²SCAN, HSE06), 2 runs (94 to 97 atoms): 723 to 2,990 s each on 16 vCPUs (AMD EPYC, Intel Xeon).", "single points of a free atom or molecule in VASP, in several spin states (r²SCAN, HSE06) (3 atoms): 764 s on 16 vCPUs (Intel Xeon)."]}